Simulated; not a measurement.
{"series": "The size of S on a site of Ni in metals", "what_changes": "the host", "about": "These values are gathered from the members' own records, and the series may have further members that aren't given here. A pair of members is compared in the methods that have both. The methods disagree on it if two put it in opposite orders, each by more than any stated margin, and it's otherwise too close to tell if one is within that margin. Signs are counted likewise. A percentage is null where the mean size is within the margin. Agreement between methods doesn't show that they're right.", "quantities": [{"quantity": "the relaxation volume, in Å³", "methods_and_checks": ["Plane-wave PAW DFT, from supercells' stresses, with each method on its own lattice. On about 4×4×4 k-points the main method (PBEsol, or RPBE in Fe, Co and Ni) missed 63 measured volumes of solutes and vacancies in elemental metals by just over 25% of their mean size on average, with every clear sign right, which narrowly fails a mark that was set beforehand. It was worst in iron and for both vacancies that were checked, whose contractions came out about twice the measured ones. No compound was checked. The series' departures from straight lines depend on the k-mesh, and are unsure."], "members": [{"member": "B2 NiAl", "PBEsol": 6.6, "r²SCAN": 6.8, "RPBE": 7.2}, {"member": "fluorite-type NiSi2", "PBEsol": 11.2, "r²SCAN": 12.7, "RPBE": 12.9}, {"member": "orthorhombic NiSi", "PBEsol": 9.9, "r²SCAN": 11.5, "RPBE": 11.4}], "agreement": {"margin": 0.7, "all methods": {"on_each_member's_sign": {"agree": 3, "disagree": 0}, "on_each_pair's_order": {"agree": 3, "disagree": 0}}, "r²SCAN against PBEsol": {"on_each_member's_sign": {"agree": 3, "disagree": 0}, "on_each_pair's_order": {"agree": 3, "disagree": 0}, "mean_difference": 1.1, "mean_absolute_difference_as_percent_of_the_mean_size": 11.9, "mean_absolute_difference_in_changes_between_members_as_percent_of_their_mean_size": 30.4}, "RPBE against PBEsol": {"on_each_member's_sign": {"agree": 3, "disagree": 0}, "on_each_pair's_order": {"agree": 3, "disagree": 0}, "mean_difference": 1.27, "mean_absolute_difference_as_percent_of_the_mean_size": 13.7, "mean_absolute_difference_in_changes_between_members_as_percent_of_their_mean_size": 23.9}}}]}